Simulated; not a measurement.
{"formula": "Sc3Ni7Si4", "space_group": "C2/m", "property": "relaxed structure and formation energy", "method": {"name": "r²SCAN", "program": "dft", "known_error": "On alloys and other crystals with few anions or none in our tests, it missed measured formation enthalpies by 0.05 eV per atom and volumes by 1.5% on average. Its competing phases and elements may have used any of our builds. Put on one zero, their energies agreed within 0.13 meV per atom in nine of ten, but about one magnetic run in fifty ended in another state."}, "notes": ["A learned potential took the relaxation's first steps, and DFT finished it. No distortion of lower symmetry was looked for, except any that an order of spins or orbitals brings, so the crystal may be unstable against one.", "The hull is built from a list of measured and predicted phases of these elements, in the same method. Most of those were relaxed by a learned potential and then loosely by DFT, which in a few left the potential's cell as it was.", "In our tests the cohesive energies of 22 transition metals missed by 0.4 eV per atom on average, and a compound carries its elements' errors in proportion.", "The states at the Fermi level are averaged over about 0.1 eV.", "A label such as Sc1 counts that element's sites, in the structure's order.", "The formation energy is relative to hcp Sc (ferromagnetic in r²SCAN, unlike the real metal; the moments lower that metal by about 40 meV per Sc atom), ferromagnetic fcc Ni and diamond Si.", "Our list of phases has no other structure of this formula, so none was compared."], "values": {"formation_energy_eV_per_atom": -0.743, "energy_above_hull_meV_per_atom": 48, "cohesive_energy_eV_per_atom": 5.27, "band_gap_eV": 0.0, "states_at_fermi_level_per_eV_per_atom": 0.57, "unenhanced_sommerfeld_coefficient_mJ_per_K2_per_mol_of_atoms": 1.34, "density_g_per_cm3": 5.93, "volume_Å3_per_atom": 13.17, "magnetic_order": "none", "dimensions_of_bonding": 3, "is_polar": false, "nearest_neighbours_Å": {"Ni–Si": 2.27, "Sc–Si": 2.72}, "neighbours": {"Sc1": "6 Si (2 at 2.72 and 4 at 2.83 Å) and 10 Ni (2 at 3.01, 4 at 3.04 and 4 at 3.13 Å)", "Sc2": "4 Si (2 at 2.73 and 2 at 2.74 Å) and 10 Ni at 2.74 to 2.99 Å", "Ni1": "2 Si at 2.32 Å (180° apart), 6 Ni (4 at 2.67 and 2 at 2.75 Å) and 4 Sc at 2.74 Å [cuboctahedron]", "Ni2 and Ni4": "3 Si at 2.27 to 2.33 Å, 5 Ni at 2.52 to 2.75 Å and 4 Sc at 2.75 to 3.04 Å", "Ni3": "4 Si (1 at 2.32 and 3 at 2.33 Å), 3 Ni (1 at 2.52 and 2 at 2.75 Å) and 5 Sc (2 at 2.86, 1 at 2.99 and 2 at 3.13 Å)", "Si1": "6 Ni (2 at 2.31, 2 at 2.32 and 2 at 2.33 Å) and 3 Sc (1 at 2.72 and 2 at 2.74 Å)", "Si2": "5 Ni (1 at 2.27, 2 at 2.28 and 2 at 2.33 Å) and 4 Sc (2 at 2.73 and 2 at 2.83 Å)"}, "shortest_distances_of_other_pairs_Å": {"Sc–Sc": 3.7, "Si–Si": 3.7}, "lowest_mixture_of_other_formulas": [{"formula": "Sc6Ni16Si7", "space_group": "Fm-3m", "share_of_atoms": 0.436, "formation_energy_eV_per_atom": -0.767, "structure_is_from": "the Materials Project"}, {"formula": "Sc6Ni18Si11", "space_group": "Immm", "share_of_atoms": 0.395, "formation_energy_eV_per_atom": -0.768, "structure_is_from": "the Materials Project"}, {"formula": "ScNiSi", "space_group": "Pnma", "share_of_atoms": 0.169, "formation_energy_eV_per_atom": -0.909, "structure_is_from": "the Materials Project"}], "energy_above_that_mixture_meV_per_atom": 48}, "structure": {"cell": {"a": 14.063, "b": 3.704, "c": 8.668, "beta": 125.26}, "sites": [["Sc", "2a", 0, 0, 0], ["Sc", "4i", 0.3248, 0, 0.3301], ["Ni", "2c", 0, 0, 0.5], ["Ni", "4i", 0.1651, 0, 0.425], ["Ni", "4i", 0.3114, 0, 0.9731], ["Ni", "4i", 0.4912, 0, 0.7137], ["Si", "4i", 0.1116, 0, 0.8274], ["Si", "4i", 0.3359, 0, 0.7296]], "relaxed_in": "r²SCAN", "before_relaxation": {"source": "a calculated one from the Alexandria database", "space_group": "C2/m", "cell": {"a": 14.171, "b": 3.733, "c": 8.731, "beta": 125.21}, "sites": [["Sc", "2a", 0, 0, 0], ["Sc", "4i", 0.3238, 0, 0.3284], ["Ni", "2c", 0, 0, 0.5], ["Ni", "4i", 0.1651, 0, 0.4254], ["Ni", "4i", 0.3115, 0, 0.9733], ["Ni", "4i", 0.4911, 0, 0.7128], ["Si", "4i", 0.1115, 0, 0.8272], ["Si", "4i", 0.3362, 0, 0.7307]]}}, "notes_on_the_results": {"notes": ["The relaxed crystal is itself among the listed phases, one from Alexandria.", "No lower state came from starting with parallel or opposed spins."]}, "run_times": {"relaxation_and_ground_state": ["The learned potential PET-OMat, first guess at the structure, which DFT may not use (14 atoms): 12 s on 4 vCPUs (AMD EPYC).", "r²SCAN single point, 3 runs (14 atoms): from 12 s (200 k-points, light settings) to 30 s (192 k-points, light settings) on 4 vCPUs, summing to 60 s.", "r²SCAN single point, 9 runs: from 10 s (14 atoms, 200 k-points, spin-polarised, light settings) to 27 s (28 atoms, 96 k-points, spin-polarised, light settings) on 16 vCPUs (AMD EPYC), summing to 2.1 min.", "r²SCAN relaxation (14 atoms, 240 k-points, 5 steps): 17 s on 16 vCPUs (AMD EPYC).", "r²SCAN single point with band energies (14 atoms, 288 k-points, bands at 347 k-points): 21 s on 16 vCPUs (AMD EPYC).", "Together these used 49 vCPU-minutes."]}}